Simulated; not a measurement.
{"formula": "RbZnScCl6", "space_group": "P-31c", "property": "refractive index and optical absorption", "method": {"name": "r²SCAN+rVV10 by independent particles, moved to HSE06's gap, without excitons, local fields, phonons or spin–orbit coupling", "program": "dft", "known_error": "In our tests on 54 crystals with direct gaps over 1.2 eV, it missed the refractive index measured below the gap by 3% on average, while Abbe numbers were about a quarter too high, and absorption near the edge was often only half the measured."}, "notes": ["The onsets rest on HSE06's gap, which is too narrow in such halides, and leave out excitons, which lower a real edge and so take back part of that error. In our tests on five, that gap lay from 1.5 eV under the measured edge of absorption to 0.3 above it.", "The remaining notes are on the crystal's structure and ground state.", "The gap of a halide in r²SCAN+rVV10 is typically 25 to 35% too narrow, by our tests."], "values": {"refractive_index_at_long_wavelengths": 1.7, "electronic_permittivity": 2.89, "refractive_index_at_589_nm": 1.73, "refractive_index_at_589_nm_by_polarisation": {"across c": 1.74, "along c": 1.71}, "birefringence_at_long_wavelengths": 0.02, "birefringence_at_589_nm": 0.024, "abbe_number": 36, "onset_of_direct_absorption_at_1_per_μm_eV": 5.35, "onset_above_band_gap_eV": 0.01, "onset_of_direct_absorption_at_10_per_μm_eV": 5.72, "direct_absorption_at_589_nm_per_μm": 0, "efficiency_of_an_ideal_solar_cell_0.5_μm_thick_by_direct_absorption_percent": 0.0}, "structure": {"cell": {"a": 6.407, "c": 14.458}, "sites": [["Rb", "2b", 0, 0, 0], ["Zn", "2c", "1/3", "2/3", 0.25], ["Sc", "2d", "2/3", "1/3", 0.25], ["Cl", "12i", 0.0037, 0.3722, 0.1519]], "relaxed_in": "r²SCAN+rVV10", "starting_structure": "a calculated one from the Alexandria database"}, "ground_state": {"method": "r²SCAN+rVV10", "program": "dft", "energy_above_hull_meV_per_atom": 32, "magnetic_order": "none"}, "notes_on_the_results": {"notes": ["Every transition is moved up by 1.14 eV, which makes the least direct gap 5.34 eV, as in HSE06. That is also its band gap.", "The transition across r²SCAN+rVV10's least direct gap, at Γ, is weak: its Kane energy 2|p|²/m is 0.37 eV, as a mean over polarisations (0.56 across c and 0.00 along c). Several states lie at each end, and the Kane energy is summed over those at one end. The first transition at that point whose mean Kane energy is 1 eV or more lies 0.34 eV higher.", "Some polarisation reaches 1 per μm at 5.34 eV, and at 5.50 eV all of them do, a spread of 0.16 eV. By axis, it is first reached at 5.34 eV across c and 5.50 eV along c.", "Up to 12 eV, the mean ε₂, smoothed by 0.1 eV, has peaks of 2.6 at 6.1 eV, 3.3 at 8.3 eV, 3.5 at 9.7 eV and 3.2 at 11.1 eV."]}, "run_times": {"this_property": ["HSE06 single point with band energies (18 atoms, 12 k-points, bands at 4 k-points): 27 s on 16 vCPUs (AMD EPYC).", "r²SCAN+rVV10 single point with independent-particle optics (18 atoms, 48 k-points, 175 bands, k·p interpolation between the k-points): 93 s on 4 vCPUs (Intel Xeon).", "r²SCAN+rVV10 single point with independent-particle optics (18 atoms, 48 k-points, 1 k-point for the optics, 55 empty bands): 41 s on 4 vCPUs (AMD EPYC).", "Together these used 16 vCPU-minutes."]}}